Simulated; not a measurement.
{"step": "Al(acac)(CH3)* → Al(CH3)* + acac*", "abbreviations": {"acac": "acetylacetonate, C5H7O2"}, "face": "Ru(10-11)", "about": "Part of a network of reactions for the thermal atomic layer deposition of Ru on itself. The slab was cut from the crystal at rev-vdW-DF2's lattice (a = 2.711, c = 4.276 Å), and is 6.5 Å thick, with its lowest 50% of atoms held. In rev-vdW-DF2 its surface energy is 10% above that of the lowest face that was tried, (0001). In rev-vdW-DF2's tests of this slab with Cl, CO and an adatom, a finer k-mesh than the energies' moved an energy of adsorption by up to 0.02 eV (1.0%), a wider cell (where the site was the same) by 0.008 eV (0.4%), and more held layers by 0.09 eV (4.8%), where the percentages are of those energies' mean size.", "method": "Plane-wave PAW DFT in our DFT code. rev-vdW-DF2 made the structures and vibrations, from starts that learned potentials proposed, and r²SCAN+rVV10, optB88-vdW and RPBE are single points on those structures. optB88-vdW is close kin to rev-vdW-DF2, so their agreement shows little, and RPBE has no dispersion, so it binds large fragments too weakly. A star marks what is adsorbed. Each fragment is alone in its cell on a clean face, where a film that grows is crowded and rough. Energies are electronic, with no zero-point energy unless they say so. The slab is Ru56, with its lowest 28 atoms held, in a cell of 0.93 nm² by 25 Å, with a dipole correction. Its k-mesh is 2×2 shifted for structures and 3×3 for energies, which are extrapolated from a Gaussian smearing of 0.2 eV. Each energy had a search for lower electronic states. rev-vdW-DF2's also tested for a magnet, and the other methods have spin only where it found one. Wavenumbers are with the slab held still, so by the reduced mass the stretch of a bond to one of its atoms is too low, by up to about half where that atom is much the lighter. Reactants and products are each at their lowest found, and apart, from runs that aren't among those timed here. Atoms count as bonded within 1.22 times the sum of their covalent radii plus 0.1 Å, and hollows of different stacking aren't told apart.", "search": "The learned potential PET-MAD began 32 scans, and refined the lowest, which it also tried at 24 other places. Another learned potential climbed from 32 copies of the lowest tops. DFT tried 3 of the lowest paths, and a lower one may exist. Moves between sites and conformers are taken to be faster than the step. One calculator jumped between all these structures, which is the likely cause of any warning on its trajectory's energy.", "known_errors": ["Against 15 barriers of small molecules on Ru, Rh, Ir and NiAl, derived from measurements (three are those of functionals that match molecular beams, one of them RPBE), the mean absolute error was 0.41 eV (46% of the mean size) in rev-vdW-DF2, 0.50 (55%) in r²SCAN+rVV10, 0.35 (39%) in optB88-vdW and 0.16 (18%) in RPBE. On average rev-vdW-DF2 put the 7 from the gas 0.56 eV (77%) too low, the 5 splittings on the surface 0.29 eV (31%) too low and the 3 recombinations 0.28 eV (22%) too high. In rev-vdW-DF2, 29 differences between them of over 0.2 eV (0.87 on average) were 58% off, and 86% had the right sign. So rev-vdW-DF2 missed our pass mark (0.2 eV and 25%, with differences under 50% off and 85% right in sign). RPBE met it. Trends between faces are barely tested. No measured case had a halogen, a precursor or a large ligand, or was on Mo or a silicide.", "In all 26 whole reactions that were checked against tabulated enthalpies (of metal halides, carbonyls and RuO₄), all four methods put the way from the gaseous precursor to the film too far uphill, by a mean 1.6 to 1.9 eV a molecule (47% to 57% of the mean size). Their spread doesn't show this error, and how it's shared among the steps is unknown.", "A random 162 steps were searched again on PET-MAD alone, about three times as hard and from another seed. In rev-vdW-DF2 its top was over 0.1 eV lower (about 14% of a typical barrier) in 24, and that much higher in 11. Only 10 of the lower ones were converged saddles that lead to the products, and those were at most 0.5 eV lower.", "As a test of the program alone, VASP made r²SCAN+rVV10 single points on the same structures for 1099 steps of smaller fragments without spin. Its barriers differed from our DFT code's by a mean 0.004 eV (0.6% of their mean size), and by at most 0.03."], "outcome": "The top is a saddle that was converged on DFT's forces, with a negative curvature along its mode. DFT relaxations from its two sides gave the structures before and after it. Those could stop at 0.05 eV/Å, so either may be a shelf and no true minimum.", "top_above_the_reactants_eV": {"rev-vdW-DF2": 1.09, "r²SCAN+rVV10": 1.17, "optB88-vdW": 1.19, "RPBE": 1.07, "range": "0.12 eV, 11% of their mean size (0.10 eV without RPBE)"}, "reaction_energy_eV": {"rev-vdW-DF2": 0.26, "r²SCAN+rVV10": 0.22, "optB88-vdW": 0.47, "RPBE": 0.36, "range": "0.25 eV, 76% of their mean size (0.25 eV without RPBE)", "signs": "agree"}, "rates": {"about": "By transition-state theory, at kT/h over the highest in free energy of the top and the two sides, with no tunnelling, diffusion or count of equivalent paths. Where two fragments meet, a constant is per site, and is to be multiplied by both coverages. The adsorbate's atoms vibrate harmonically on a rigid slab, with imaginary modes and those under 50 cm⁻¹ raised to that, which understates the entropy of what is loosely bound.", "°C": [200, 300, 400], "forward": {"rev-vdW-DF2_zero_point_change_to_the_top_eV": -0.06, "rev-vdW-DF2_prefactor_over_the_top_at_300_°C_per_s": "3.7e+13", "log10_rate_constant_per_s": {"rev-vdW-DF2": [2.5, 4.5, 5.9], "r²SCAN+rVV10": [1.7, 3.8, 5.3], "optB88-vdW": [1.4, 3.6, 5.1], "RPBE": [2.8, 4.7, 6.1], "range": [1.4, 1.1, 1.0], "range_without_RPBE": [1.1, 0.9, 0.8]}}, "backward": {"rev-vdW-DF2_zero_point_change_to_the_top_eV": 0.01, "rev-vdW-DF2_prefactor_over_the_top_at_300_°C_per_s": "2.5e+13", "log10_rate_constant_per_s": {"rev-vdW-DF2": [4.4, 6.0, 7.2], "r²SCAN+rVV10": [3.2, 5.0, 6.3], "optB88-vdW": [5.6, 7.0, 8.0], "RPBE": [5.8, 7.2, 8.1], "range": [2.6, 2.2, 1.8], "range_without_RPBE": [2.4, 2.0, 1.7]}}}, "in_rev-vdW-DF2": {"apart": {"Al(acac)(CH3)*": "Al to 3 Ru; C to 1 Ru (×2); O to 1 Ru (×2); C to 2 Ru", "Al(CH3)*": "Al to 4 Ru", "acac*": "C to 1 Ru (×3); H to 1 Ru; C to 2 Ru; O to 2 Ru (×2)"}, "along_the_path": {"before": {"eV_against_the_top_on_the_structures_mesh": -0.15, "parting_Al1–O11_Å": 1.96, "bonded": "Al to 3 Ru; C to 1 Ru (×2); O to 2 Ru; C to 2 Ru; O to 1 Ru"}, "top": {"eV_against_the_top_on_the_structures_mesh": 0.0, "parting_Al1–O11_Å": 3.28, "bonded": "Al to 3 Ru; C to 1 Ru (×2); O to 2 Ru; C to 2 Ru; O to 1 Ru"}, "after": {"eV_against_the_top_on_the_structures_mesh": -0.01, "parting_Al1–O11_Å": 3.8, "bonded": "Al to 3 Ru; C to 1 Ru (×2); O to 2 Ru; C to 2 Ru; O to 1 Ru"}}, "at_the_top": {"bonds_to_the_slab_Å": {"Al1–Ru(s)": [2.42, 2.52, 2.94], "C10–Ru(s)": [2.13], "O11–Ru(s)": [2.17, 2.25], "C12–Ru(s)": [2.37, 2.46], "C14–Ru(s)": [2.23], "O19–Ru(s)": [1.97]}, "own_bonds_Å": {"Al1–C2": 1.96, "C6–C10": 1.52, "C10–O11": 1.39, "C10–C12": 1.47, "C12–C14": 1.46, "C14–C15": 1.52, "C14–O19": 1.35}, "bader_charge_e": 0.02, "bader_charges_e": {"Al1": 1.77, "C2": -0.73, "C6": 0.01, "C10": 0.43, "O11": -0.99, "C12": -0.15, "C14": 0.5, "C15": 0.03, "O19": -1.0}, "work_function_eV": {"clean": 5.2, "with_it": 4.37}, "d_band_centre_of_the_bonded_atoms_when_clean_eV": -1.38, "largest_move_of_a_slab_atom_Å": 0.12, "wavenumbers_cm-1": "42i 56 69 79 84 104 109 152 156 163 211 223 226 254 263 320 339 375 404 462 515 569 619 625 628 645 765 830 864 933 977 992 993 1066 1137 1152 1188 1242 1337 1340 1374 1391 1392 1394 1410 1420 1425 2823 2908 2924 2932 2985 3013 3016 3022 3022 3046", "structure_Å": "Al1 0.00 0.00 1.87; C2 -0.24 0.08 3.81; H3 -1.05 0.80 4.03; H4 0.67 0.41 4.32; H5 -0.53 -0.90 4.21; C6 0.38 5.40 2.69; H7 0.01 6.43 2.77; H8 1.42 5.41 2.30; H9 0.43 4.95 3.69; C10 -0.53 4.56 1.80; O11 -0.05 3.27 1.62; C12 -1.96 4.86 1.91; H13 -2.12 5.85 2.33; C14 -3.11 3.98 2.08; C15 -4.17 4.40 3.07; H16 -5.12 3.90 2.84; H17 -3.85 4.10 4.09; H18 -4.34 5.49 3.06; O19 -2.98 2.64 1.97; Ru(s) -0.90 -0.51 -0.32; Ru(s) 1.47 0.85 0.00; Ru(s) 1.37 -1.82 0.01; Ru(s) -0.81 4.99 -0.27; Ru(s) -0.81 2.23 -0.22; Ru(s) 1.42 3.54 0.04; Ru(s) -3.50 4.95 0.11; Ru(s) -3.48 2.21 0.11"}}, "run_times": ["a search for a fragment's poses with the learned potential PET-MAD (75 atoms): 839 s on 16 vCPUs (Intel Xeon).", "a search for a step's saddles with the learned potential PET-MAD (75 atoms): 1,311 s on 16 vCPUs (Intel Xeon).", "rev-vdW-DF2 search for a saddle and its ends in our DFT code, with the learned potential PET-MAD choosing the steps (75 atoms): 1,201 s on 16 vCPUs (Intel Xeon).", "rev-vdW-DF2 relaxation of a slab in our DFT code (56 atoms): 27 s on 16 vCPUs (AMD EPYC).", "rev-vdW-DF2 single point on a slab in our DFT code, with a search for lower electronic states, 3 runs (56 to 75 atoms): 19 to 702 s each on 16 vCPUs (AMD EPYC, Intel Xeon).", "r²SCAN+rVV10 single point on a slab in our DFT code, with a search for lower electronic states, 2 runs (56 to 75 atoms): 107 to 128 s each on 16 vCPUs (AMD EPYC).", "optB88-vdW single point on a slab in our DFT code, with a search for lower electronic states, 2 runs (56 to 75 atoms): 51 to 68 s each on 16 vCPUs (AMD EPYC, Intel Xeon).", "RPBE single point on a slab in our DFT code, with a search for lower electronic states, 2 runs (56 to 75 atoms): 29 to 52 s each on 16 vCPUs (AMD EPYC).", "searches for saddles and their ends with a learned potential, and not DFT (75 atoms): 18 s on one shared H100.", "rev-vdW-DF2 force constants of an adsorbate by finite differences in our DFT code, 4 runs (75 atoms): 336 to 588 s each on 16 vCPUs (AMD EPYC, Intel Xeon)."]}